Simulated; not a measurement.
{"formula": "Li2SrSiO4", "space_group": "P3_121", "property": "orbital make-up of the electronic states", "method": {"name": "r²SCAN, with Löwdin's projections of the states", "program": "our DFT code", "known_error": "In our tests on 61 crystals, our DFT code and VASP agreed within 0.05 eV on a centre and 1 point on a share nine times in ten, but another choice of orbitals often changes a share by 10 to 60% of itself, and typically moves a centre by 0.1 eV, or by 0.3 for an early metal's d and 0.7 for a metal's p."}, "notes": ["Our DFT code projects the states on free atoms' orbitals, made orthogonal by Löwdin's method, and our own script averages over energy, so counts and shares are approximate.", "A shell's centre is the mean energy of the middle 80% of its filled states, over all its element's atoms, and its marks are the means around their 10% and 90% points. Its count includes its share of the bonds, so a formally empty shell has one too.", "What a shell has below the lowest energy that is counted, as in the 2s bands of N, O and F, is left out, so its count can be short.", "Energies are from the valence-band top, and states are counted down to −12 eV. A shell may have gaps between its marks, so its centre is a mean and needn't be a level. Weight in a distant band can pull a mark far out, and the centre too.", "The shares of the highest filled and the lowest empty state are means over any states that are degenerate with them. Those within 0.3 eV can differ, since a flatter band nearby can outweigh that state.", "The empty d shell of Sr is projected on for the shares, and not for the counts.", "The d shell of Sr is wide enough to take in part of the neighbours' states, so its weight in the filled states can be too high.", "The remaining notes are on the crystal's structure and ground state.", "The gap in r²SCAN is typically 20 to 30% too narrow, by our tests."], "caution": "Some of these results are doubtful; see the notes after them.", "structure": {"cell": {"a": 5.014, "c": 12.435}, "sites": [["Li", "6c", 0.0724, 0.4093, 0.4208], ["Sr", "3a", 0.4178, 0, "1/3"], ["Si", "3b", 0.2778, 0, "5/6"], ["O", "6c", 0.0352, 0.4856, 0.0602], ["O", "6c", 0.0679, 0.7612, 0.4963]], "relaxed_in": "r²SCAN", "starting_structure": "a calculated one from the Materials Project"}, "values": {"filled_shells": {"Si 3p": {"electrons_per_atom": 0.9, "centre_eV": -3.23, "lower_mark_eV": -3.7, "upper_mark_eV": -2.1}, "O 2p": {"electrons_per_atom": 5.3, "centre_eV": -1.66, "lower_mark_eV": -4.0, "upper_mark_eV": -0.2}}, "shares_within_0.3_eV_of_the_valence_band_top_percent": {"O 2p": 96, "Sr 4d": 2, "the rest": 2}, "shares_within_0.3_eV_of_the_conduction_band_bottom_percent": {"Sr 4d": 28, "O 2p": 6, "Si 3p": 1, "the rest": 65}, "shares_of_the_highest_filled_state_percent": {"O 2p": 97, "Sr 4d": 1, "the rest": 2}, "shares_of_the_lowest_empty_state_percent": {"Sr 4d": 25, "O 2p": 4, "the rest": 71}}, "ground_state": {"method": "r²SCAN", "program": "our DFT code", "energy_above_hull_meV_per_atom": 0, "magnetic_order": "none"}, "notes_on_the_results": {"notes": ["The rest of the states lies in shells that aren't named, such as most elements' outer s, or in no orbital, as between the atoms. At the conduction-band bottom it is so large that the named shells are a poor description. Most metals' empty p shells aren't projected on, so their neighbours' counts and shares take in part of that weight."]}, "run_times": {"this_property": ["Our DFT code, r²SCAN single point with density of states, 2 runs (24 atoms, 108 k-points, 845-point k-mesh for the density of states): 28 to 32 s each on 16 vCPUs (AMD EPYC).", "Of these, the runs added for the analysis of the shells (methods run: r²SCAN) used 7.5 vCPU-minutes.", "Of these, the runs added for the analysis of the band edges (methods run: r²SCAN) used 8.5 vCPU-minutes.", "A calculation may also rest on runs that weren't added for it."]}}